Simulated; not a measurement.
{"formula": "LaCo2Ni3", "space_group": "Pmma", "property": "relaxed structure and formation energy", "method": {"name": "r²SCAN", "program": "dft", "known_error": "On magnetic metals in our tests, it missed measured formation enthalpies by 0.08 eV per atom and volumes by 2% on average. Its competing phases and elements may have used any of our builds. Put on one zero, their energies agreed within 0.13 meV per atom in nine of ten, but about one magnetic run in fifty ended in another state."}, "notes": ["A learned potential took the relaxation's first steps, and DFT finished it. No distortion of lower symmetry was looked for, except any that an order of spins or orbitals brings, so the crystal may be unstable against one.", "The hull is built from a list of measured and predicted phases of these elements, in the same method. Most of those were relaxed by a learned potential and then loosely by DFT, which in a few left the potential's cell as it was.", "In our tests the cohesive energies of 22 transition metals missed by 0.4 eV per atom on average, and a compound carries its elements' errors in proportion.", "The states at the Fermi level are averaged over about 0.1 eV.", "A label such as Ni1 counts that element's sites, in the structure's order.", "The formation energy is relative to double hcp La, ferromagnetic fcc Co (lower in r²SCAN than its usual form) and ferromagnetic fcc Ni.", "r²SCAN puts the magnetic metals Cr, Fe and Co too low in energy beside many of their compounds, so one that has been made can seem unstable, most of all where that element is among its competing phases. In our tests, the formation energies of CoSb, Co₂P, Zr₂Co, HfCo₂, FeGe, FeSi and Cr₃Si lay about 0.1 to 0.2 eV per atom above measured ones, but those of Pt's alloys with Cr or Fe (CrPt₃, FePt, FePt₃ and Fe₃Pt) lay about as far below.", "r²SCAN can give a metal moments that are too large, or that the real one lacks, and can choose the wrong order."], "values": {"formation_energy_eV_per_atom": -0.083, "energy_above_hull_meV_per_atom": 93, "cohesive_energy_eV_per_atom": 4.64, "band_gap_eV": 0.0, "states_at_fermi_level_per_eV_per_atom": 0.62, "unenhanced_sommerfeld_coefficient_mJ_per_K2_per_mol_of_atoms": 1.46, "density_g_per_cm3": 8.33, "volume_Å3_per_atom": 14.38, "magnetic_order": "ferromagnetic", "kind_of_order_is_decided_in_this_method": true, "net_moment_μB_per_formula_unit": 4.25, "dimensions_of_bonding": 3, "is_polar": false, "nearest_neighbours_Å": {"Co–Ni": 2.36, "Ni–Ni": 2.48, "La–Co": 2.86}, "neighbours": {"La": "6 Co (2 at 2.86, 2 at 2.91 and 2 at 2.94 Å), 12 Ni at 3.09 to 3.32 Å and 2 La at 3.96 Å", "Co": "6 Ni (2 at 2.36, 2 at 2.44 and 2 at 2.58 Å), 2 Co at 2.57 and 2.82 Å and 3 La (1 at 2.86, 1 at 2.91 and 1 at 2.94 Å)", "Ni1": "4 Ni (2 at 2.52 and 2 at 2.53 Å), 4 Co at 2.58 Å and 4 La at 3.12 Å", "Ni2": "4 Co at 2.36 Å, 4 Ni (2 at 2.48 and 2 at 2.52 Å) and 4 La at 3.27 Å [icosahedron]", "Ni3": "4 Co at 2.44 Å, 4 Ni (2 at 2.48 and 2 at 2.53 Å) and 4 La (2 at 3.09 and 2 at 3.32 Å) [icosahedron]"}, "lowest_mixture_of_other_formulas": [{"formula": "La2Ni7", "space_group": "P6_3/mmc", "share_of_atoms": 0.441, "formation_energy_eV_per_atom": -0.257, "structure_is_from": "the Materials Project"}, {"formula": "Co", "share_of_atoms": 0.333}, {"formula": "La7Ni16", "space_group": "I-42m", "share_of_atoms": 0.226, "formation_energy_eV_per_atom": -0.278, "structure_is_from": "the Materials Project"}], "energy_above_that_mixture_meV_per_atom": 93}, "structure": {"cell": {"a": 8.65, "b": 3.959, "c": 5.039}, "sites": [["La", "2e", 0.25, 0, 0.2114], ["Co", "4i", 0.087, 0, 0.7062], ["Ni", "2b", 0, 0.5, 0], ["Ni", "2d", 0, 0.5, 0.5], ["Ni", "2f", 0.25, 0.5, 0.7409]], "relaxed_in": "r²SCAN", "before_relaxation": {"source": "a calculated one from the Alexandria database", "space_group": "P6/mmm", "cell": {"a": 4.981, "c": 4.008}, "sites": [["La", "1a", 0, 0, 0], ["Co", "2c", "1/3", "2/3", 0], ["Ni", "3g", 0.5, 0, 0.5]]}}, "notes_on_the_results": {"notes": ["The crystal's relaxation began in space group P6/mmm with 6 atoms in the primitive cell, and didn't keep that symmetry.", "Another structure of this formula, one built by analogy with a form of LaNi₃Rh₂, in space group Cmmm, lies 42 meV per atom below the crystal. That structure has a formation energy of −0.125 eV per atom and 14.4 Å³ per atom, and is listed with 6 atoms in its primitive cell. On its own mesh of k-points, that structure's gap is zero in r²SCAN."]}, "run_times": {"relaxation_and_ground_state": ["The learned potential PET-OMat, first guess at the structure, which DFT may not use (6 atoms): 9 s on 4 vCPUs (Intel Xeon).", "r²SCAN single point, 7 runs (spin-polarised): from 18 s (6 atoms, 150 k-points) to 60 s (6 atoms, 1,300 k-points) on 4 vCPUs (Intel Xeon), summing to 4.3 min.", "r²SCAN relaxation, 3 runs (spin-polarised): from 25 s (6 atoms, 640 k-points, 4 steps) to 62 s (12 atoms, 320 k-points, 6 steps) on 16 vCPUs, summing to 2.4 min.", "r²SCAN single point, 2 runs (light settings): 8 s (6 atoms, 640 k-points) and 26 s (12 atoms, 320 k-points, spin-polarised) on 4 vCPUs (Intel Xeon).", "r²SCAN single point, 12 runs (spin-polarised): from 14 s (12 atoms, 384 k-points, light settings) to 2.5 min (24 atoms, 468 k-points) on 16 vCPUs, summing to 11 min.", "r²SCAN relaxation, 3 runs (spin-polarised): from 37 s (24 atoms, 120 k-points, 6 steps) to 2.6 min (24 atoms, 126 k-points, 8 steps) on 16 vCPUs, summing to 4.1 min.", "r²SCAN single point with band energies (12 atoms, 504 k-points, bands at 236 k-points, spin-polarised): 75 s on 16 vCPUs (Intel Xeon).", "Together these used 5.3 vCPU-hours."]}}